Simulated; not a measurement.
{"material": "amorphous SiO₂/largely crystalline HfO₂ with an oxide layer of 75% Te and 25% Ga", "family": "dipole layers between amorphous silica and largely crystalline hafnia", "design": {"dopant": "Ga", "codopant": "Te", "share": 75}, "added_cations_1e14_per_cm2": {"Ga": 1.81, "Te": 5.44}, "method": "Learned potentials made this structure. NEP89 quenched the two films, and PET-MAD relaxed them, and then, with every mass set to 25 u, melted the middle of the stack at 5000 K, held it at 3200 K for 4.5 ps, cooled it to 1400 K in 9 ps and then to 100 K, and relaxed it. r²SCAN at 500 eV (PAW, Γ point, dipole correction) then relaxed it for up to 12 steps, towards 0.12 eV/Å. Atoms tagged 0 stayed where the potentials put them, and those tagged 2 moved as one body. The undoped stacks' and crystalline oxides' values were calculated beforehand in the DFT code, with the same PAW files. A threshold shift is the vacuum step of a blank, which is the same stack with a layer of HfO₂, less this stack's.", "check_against_measurements": "This method missed its check: for six elements, differences between mean shifts were 0.32 V off, where 0.25 was allowed and predicting no change gives 0.44. That supports a large change's direction, and not its size. The other quantities are unchecked. No measured shift was compared for Ga. No measured shift was compared for Te.", "limits": "There is no silicon channel, gate metal or fixed charge, and the layer was put at the interface by hand. The potentials have no explicit long-range electrostatics. PET-MAD's energies favour large dipoles more than r²SCAN's do, so it probably exaggerates differences between layers. The slab's free faces can set its gap. The melt's height is fixed by an assumed volume for each oxide, which the added thickness mostly repeats.", "note": "This is one small glass. Its step scatters from glass to glass by 0.6 to 1.2 V, depending on the layer, so only the mean of many is a prediction. A state's shares are as the DFT code divides it among the atoms, and another division would give other shares.", "zero_of_the_shifts": "The blank only adds HfO₂ to HfO₂, which should shift nothing, yet its vacuum step lies 0.26 ± 0.05 V from that of the stack with no layer, for an unknown cause. So the zero of these shifts is unsure by about that much, and those from the blank were mostly more negative than the measured ones.", "threshold_shift_of_all_cells_V": {"mean": -0.64, "standard_error": 0.068, "cells": 127, "mean_from_the_stack_with_no_layer": -0.374}, "r2SCAN": {"vacuum_step_hafnia_less_silica_eV": -0.553, "slab_gap_eV": 2.813, "highest_filled_state_shares": {"O": 0.75, "Si": 0.0, "Hf": 0.05, "Te": 0.2, "Ga": 0.0}, "lowest_empty_state_shares": {"O": 0.43, "Si": 0.04, "Hf": 0.1, "Te": 0.44, "Ga": 0.0}, "threshold_shift_V": -0.221, "largest_force_left_eV_per_angstrom": 0.214, "dopants": {"Ga": {"effective_coordination_number": 3.94, "oxygen_bond_angstrom": 1.851, "share_of_its_oxygens_on_Si": 0.5, "share_of_its_oxygens_on_Hf": 0.5}, "Te": {"effective_coordination_number": 3.25, "oxygen_bond_angstrom": 1.927, "share_of_its_oxygens_on_Si": 0.35, "share_of_its_oxygens_on_Hf": 0.47}}, "Si_O_Si_bridges": 41, "oxygens_on_one_Si": 14, "O_O_bonds": 0}, "structure_from_the_learned_potentials": {"cell_angstrom": [10.5, 10.5, 30.0], "elements": "O O O O O O Si O O O O Si O Si O O O O O O Si Si O O O Si O O Si Si O O Si O O O Si Si O O O Si O Si O Si O O O O O Si Si Si O O Si Si O Si O Si O Si O O O Si O O O Si O O O Hf O O O Hf Hf Hf O O O Hf Hf O O O O O O O O O O O Hf O O Hf O Hf O Hf O O Hf Hf O O Hf O O Hf Hf Hf O O O O O Hf Hf Hf O O O O O O Hf O O O Hf Hf O O Hf Hf O O Te Te O Te Ga Ga Te O O O O O O O O Te O O Te O O O O", "tags": "10001101011011010100010001101011110100110100101110011000110110110010001012112222121121221212222111111221211221212112211222212111121221121112221211111111111111111111111", "positions_angstrom": [[0.616, 4.739, 12.91], [0.661, 9.747, 8.322], [6.392, 0.08, 6.057], [7.056, 6.276, 7.947], [8.905, 0.451, 11.875], [7.037, 2.579, 12.107], [3.548, 4.322, 8.569], [5.705, 5.817, 15.079], [1.014, 5.761, 5.699], [1.986, 8.977, 10.488], [5.483, 7.965, 13.093], [2.032, 4.522, 5.998], [3.328, 5.389, 12.733], [6.685, 8.763, 9.95], [0.21, 8.219, 6.204], [8.794, 1.941, 9.594], [8.786, 9.761, 7.047], [3.494, 5.215, 9.945], [6.623, 9.384, 8.472], [3.448, 2.837, 9.216], [7.683, 5.137, 8.878], [5.241, 9.45, 12.434], [4.848, 4.446, 7.6], [6.923, 8.059, 6.122], [3.56, 4.6, 5.346], [10.355, 5.896, 9.621], [4.937, 3.772, 11.615], [0.083, 6.417, 8.111], [1.569, 10.219, 9.56], [8.781, 2.547, 8.072], [3.714, 9.815, 12.943], [2.301, 3.36, 11.55], [2.668, 8.87, 13.759], [1.991, 7.744, 12.784], [0.452, 0.403, 5.944], [10.16, 2.657, 11.782], [10.4, 6.648, 6.5], [6.131, 1.59, 6.625], [0.459, 4.445, 10.072], [7.84, 4.95, 16.802], [1.228, 3.154, 5.549], [0.738, 3.795, 11.533], [7.602, 1.926, 7.184], [0.953, 1.858, 6.51], [0.58, 6.819, 10.709], [5.069, 4.354, 5.993], [8.773, 5.855, 9.865], [6.441, 7.228, 10.367], [8.049, 8.316, 12.767], [2.431, 1.623, 7.12], [10.278, 2.245, 7.564], [9.698, 1.411, 10.847], [8.83, 9.317, 11.796], [3.51, 1.493, 8.312], [5.62, 2.829, 5.673], [5.017, 1.381, 7.778], [7.473, 0.84, 16.198], [6.553, 4.029, 11.475], [8.871, 6.285, 6.014], [3.514, 4.43, 11.387], [0.634, 0.802, 10.324], [7.275, 6.494, 6.355], [8.255, 9.1, 10.298], [1.093, 8.103, 11.483], [2.263, 4.556, 7.61], [8.531, 4.134, 7.94], [5.52, 9.525, 10.839], [10.399, 9.663, 6.877], [6.222, 5.468, 5.601], [3.064, 0.186, 9.121], [10.389, 8.975, 12.017], [7.186, 9.444, 6.936], [3.06, 4.339, 17.632], [4.063, 10.365, 24.641], [3.418, 7.92, 14.866], [9.373, 8.357, 20.553], [9.299, 2.718, 22.64], [7.559, 7.925, 24.596], [7.565, 10.367, 24.644], [5.81, 3.966, 24.224], [5.795, 3.038, 20.404], [7.562, 1.307, 23.119], [0.729, 9.093, 17.637], [7.553, 1.594, 20.856], [4.06, 2.672, 24.591], [0.67, 0.366, 19.218], [4.065, 6.552, 23.118], [9.312, 0.188, 22.83], [2.237, 6.721, 18.948], [4.059, 5.115, 24.649], [0.486, 6.958, 21.03], [2.305, 2.712, 22.639], [0.565, 5.112, 24.654], [9.307, 7.966, 22.638], [5.814, 0.189, 22.827], [7.536, 9.24, 20.821], [7.606, 2.389, 16.808], [7.596, 4.108, 20.735], [0.074, 10.032, 15.793], [7.662, 6.739, 20.957], [9.26, 10.072, 19.246], [5.814, 9.217, 24.216], [5.808, 2.715, 22.636], [7.57, 5.562, 19.252], [7.56, 5.116, 24.653], [9.456, 3.131, 20.558], [5.57, 1.582, 19.008], [0.555, 2.67, 24.594], [9.309, 3.966, 24.228], [5.929, 7.961, 20.516], [5.814, 5.436, 22.834], [3.974, 1.571, 21.036], [7.562, 6.555, 23.124], [4.052, 7.193, 20.946], [9.326, 4.576, 18.922], [2.316, 9.214, 24.216], [0.566, 6.549, 23.121], [7.268, 0.178, 19.399], [9.704, 2.065, 18.785], [2.321, 7.961, 22.632], [7.554, 2.673, 24.597], [4.069, 7.922, 24.589], [9.313, 5.44, 22.841], [2.281, 3.018, 20.591], [4.062, 1.303, 23.116], [9.272, 3.41, 17.372], [0.436, 3.903, 16.481], [5.42, 9.635, 19.596], [3.957, 4.114, 20.409], [0.57, 7.92, 24.588], [0.578, 1.524, 20.946], [2.314, 5.434, 22.831], [9.313, 9.218, 24.221], [8.87, 0.498, 15.433], [9.177, 7.307, 18.71], [0.563, 10.361, 24.647], [2.001, 2.836, 16.83], [2.146, 8.025, 20.521], [6.071, 4.289, 18.773], [2.31, 0.186, 22.828], [0.561, 1.302, 23.121], [2.311, 3.965, 24.224], [7.07, 5.267, 12.332], [5.815, 7.964, 22.632], [6.248, 4.099, 16.182], [2.05, 5.125, 14.12], [7.21, 10.34, 17.399], [3.887, 5.714, 18.687], [6.86, 7.035, 12.164], [4.126, 0.448, 19.568], [5.138, 7.536, 15.64], [6.821, 3.472, 14.48], [2.636, 9.896, 19.457], [0.608, 9.39, 20.668], [6.248, 0.125, 12.944], [2.174, 2.031, 18.787], [2.602, 3.462, 14.841], [6.208, 6.997, 18.814], [0.672, 4.1, 20.714], [5.834, 1.912, 13.538], [9.706, 8.11, 15.885], [1.514, 9.734, 14.474], [0.044, 7.309, 17.374], [0.938, 1.071, 16.75], [6.141, 0.995, 15.271], [6.774, 4.216, 9.866], [4.034, 6.79, 16.972]]}, "structure_after_r2SCAN": {"cell_angstrom": [10.5, 10.5, 30.0], "elements": "O O O O O O Si O O O O Si O Si O O O O O O Si Si O O O Si O O Si Si O O Si O O O Si Si O O O Si O Si O Si O O O O O Si Si Si O O Si Si O Si O Si O Si O O O Si O O O Si O O O Hf O O O Hf Hf Hf O O O Hf Hf O O O O O O O O O O O Hf O O Hf O Hf O Hf O O Hf Hf O O Hf O O Hf Hf Hf O O O O O Hf Hf Hf O O O O O O Hf O O O Hf Hf O O Hf Hf O O Te Te O Te Ga Ga Te O O O O O O O O Te O O Te O O O O", "tags": "10001101011011010100010001101011110100110100101110011000110110110010001012112222121121221212222111111221211221212112211222212111121221121112221211111111111111111111111", "positions_angstrom": [[0.66, 4.864, 12.986], [0.661, 9.747, 8.322], [6.392, 0.08, 6.057], [7.056, 6.276, 7.947], [8.863, 0.647, 11.926], [7.06, 2.867, 12.265], [3.548, 4.322, 8.569], [5.622, 6.551, 14.889], [1.014, 5.761, 5.699], [1.919, 9.032, 10.512], [5.278, 8.331, 12.951], [2.032, 4.522, 5.998], [3.225, 5.795, 12.542], [6.609, 8.925, 9.98], [0.21, 8.219, 6.204], [8.803, 2.024, 9.619], [8.786, 9.761, 7.047], [3.529, 5.277, 9.888], [6.623, 9.384, 8.472], [3.448, 2.837, 9.216], [7.683, 5.137, 8.878], [5.048, 9.824, 12.266], [4.848, 4.446, 7.6], [6.923, 8.059, 6.122], [3.56, 4.6, 5.346], [10.354, 5.981, 9.658], [4.95, 4.045, 11.736], [0.083, 6.417, 8.111], [1.551, 10.261, 9.559], [8.781, 2.547, 8.072], [3.503, 10.183, 12.636], [2.374, 3.531, 11.617], [2.558, 9.394, 13.694], [1.827, 8.129, 12.929], [0.452, 0.403, 5.944], [10.244, 2.756, 11.8], [10.4, 6.648, 6.5], [6.131, 1.59, 6.625], [0.513, 4.57, 10.142], [7.999, 5.863, 16.204], [1.228, 3.154, 5.549], [0.8, 3.926, 11.611], [7.602, 1.926, 7.184], [0.953, 1.858, 6.51], [0.507, 6.934, 10.785], [5.069, 4.354, 5.993], [8.765, 5.893, 9.849], [6.307, 7.424, 10.44], [7.882, 8.594, 12.89], [2.431, 1.623, 7.12], [10.278, 2.245, 7.564], [9.726, 1.526, 10.876], [8.711, 9.524, 11.883], [3.51, 1.493, 8.312], [5.62, 2.829, 5.673], [5.017, 1.381, 7.778], [7.954, 1.743, 16.246], [6.56, 4.281, 11.548], [8.871, 6.285, 6.014], [3.524, 4.655, 11.396], [0.619, 0.858, 10.314], [7.275, 6.494, 6.355], [8.146, 9.275, 10.39], [0.982, 8.254, 11.54], [2.263, 4.556, 7.61], [8.531, 4.134, 7.94], [5.457, 9.836, 10.713], [10.399, 9.663, 6.877], [6.222, 5.468, 5.601], [3.064, 0.186, 9.121], [10.247, 9.104, 12.004], [7.186, 9.444, 6.936], [3.235, 5.64, 17.581], [4.365, 11.895, 24.674], [3.431, 8.6, 14.827], [9.68, 9.824, 20.593], [9.602, 4.248, 22.673], [7.862, 9.454, 24.629], [7.868, 11.897, 24.677], [6.113, 5.496, 24.257], [6.129, 4.472, 20.413], [7.864, 2.837, 23.152], [1.126, 10.033, 17.95], [7.878, 3.084, 20.818], [4.363, 4.202, 24.624], [0.989, 1.761, 19.318], [4.368, 8.082, 23.151], [9.615, 1.718, 22.863], [2.627, 8.061, 18.965], [4.362, 6.645, 24.682], [0.805, 8.417, 21.02], [2.608, 4.242, 22.672], [0.868, 6.642, 24.687], [9.61, 9.496, 22.671], [6.117, 1.719, 22.86], [7.839, 10.72, 20.832], [7.9, 3.328, 16.692], [7.94, 5.598, 20.845], [0.58, 10.92, 16.071], [7.955, 8.248, 21.058], [9.595, 11.468, 19.24], [6.117, 10.747, 24.249], [6.11, 4.245, 22.669], [7.87, 7.033, 19.4], [7.863, 6.646, 24.686], [9.739, 4.553, 20.51], [5.875, 3.005, 19.008], [0.858, 4.2, 24.627], [9.612, 5.496, 24.261], [6.198, 9.43, 20.567], [6.116, 6.966, 22.867], [4.294, 3.054, 21.067], [7.865, 8.085, 23.157], [4.336, 8.663, 21.0], [9.421, 5.91, 18.681], [2.618, 10.744, 24.25], [0.868, 8.079, 23.154], [7.564, 1.592, 19.405], [10.027, 3.448, 18.742], [2.624, 9.491, 22.665], [7.857, 4.203, 24.63], [4.372, 9.452, 24.622], [9.616, 6.969, 22.875], [2.562, 4.498, 20.637], [4.364, 2.833, 23.149], [9.397, 4.621, 17.222], [0.644, 4.879, 16.366], [5.696, 11.108, 19.678], [4.26, 5.548, 20.408], [0.873, 9.45, 24.621], [0.855, 3.028, 20.979], [2.616, 6.964, 22.864], [9.616, 10.748, 24.255], [9.45, 1.416, 15.72], [9.438, 8.582, 18.868], [0.866, 11.891, 24.68], [2.247, 3.952, 16.95], [2.466, 9.471, 20.53], [6.474, 5.654, 18.787], [2.613, 1.716, 22.861], [0.864, 2.832, 23.154], [2.614, 5.495, 24.257], [7.115, 5.551, 12.322], [6.117, 9.494, 22.665], [6.329, 5.042, 16.064], [2.059, 5.642, 14.049], [7.471, 11.401, 17.495], [4.193, 6.986, 18.615], [6.738, 7.294, 12.23], [4.407, 1.915, 19.614], [5.29, 8.386, 15.26], [6.425, 4.08, 14.482], [2.948, 11.312, 19.537], [0.913, 10.858, 20.799], [5.989, 0.426, 12.959], [2.527, 3.38, 18.914], [2.884, 4.185, 14.934], [6.471, 8.37, 18.947], [0.934, 5.573, 20.535], [5.867, 2.254, 13.651], [10.219, 9.024, 16.119], [1.613, 10.451, 14.442], [0.42, 8.266, 17.699], [1.463, 2.027, 17.0], [6.932, 1.479, 14.994], [6.761, 4.305, 9.924], [4.592, 8.016, 16.957]]}, "run_times": ["melt and quench of 2 cells with the learned potential PET-MAD, 64 runs (167 atoms): 2,304 to 5,700 s each on 4 vCPUs (AMD EPYC, Intel Xeon).", "r²SCAN relaxation, 128 runs (167 atoms): 124 to 1,288 s each on 16 vCPUs (AMD EPYC, Intel Xeon).", "HSE06 single point, 3 runs (167 atoms): 437 to 602 s each on 16 vCPUs (AMD EPYC)."]}